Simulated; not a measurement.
{"formula": "Sc4PtGa12", "space_group": "Im-3m", "property": "relaxed structure and formation energy", "method": {"name": "r²SCAN", "program": "dft", "known_error": "On alloys and other crystals with few anions or none in our tests, it missed measured formation enthalpies by 0.05 eV per atom and volumes by 1.5% on average. Its competing phases and elements may have used any of our builds. Put on one zero, their energies agreed within 0.13 meV per atom in nine of ten, but about one magnetic run in fifty ended in another state."}, "notes": ["A learned potential took the relaxation's first steps, and DFT finished it. No distortion of lower symmetry was looked for, except any that an order of spins or orbitals brings, so the crystal may be unstable against one.", "The values with spin–orbit coupling rest on a further run, with no atom moved. All the others leave it out.", "The hull is built from a list of measured and predicted phases of these elements, in the same method. Most of those were relaxed by a learned potential and then loosely by DFT, which in a few left the potential's cell as it was.", "In our tests the cohesive energies of 22 transition metals missed by 0.4 eV per atom on average, and a compound carries its elements' errors in proportion.", "The states at the Fermi level are averaged over about 0.1 eV.", "A label such as Ga1 counts that element's sites, in the structure's order.", "The formation energy is relative to hcp Sc (ferromagnetic in r²SCAN, unlike the real metal; the moments lower that metal by about 40 meV per Sc atom), fcc Pt and α-Ga.", "Our list of phases has no other structure of this formula, so none was compared."], "structure": {"cell": {"a": 8.334}, "sites": [["Sc", "8c", 0.25, 0.25, 0.25], ["Pt", "2a", 0, 0, 0], ["Ga", "12d", 0.25, 0, 0.5], ["Ga", "12e", 0.2975, 0, 0]], "relaxed_in": "r²SCAN", "before_relaxation": {"source": "a calculated one from the Alexandria database", "space_group": "Im-3m", "cell": {"a": 8.408}, "sites": [["Sc", "8c", 0.25, 0.25, 0.25], ["Pt", "2a", 0, 0, 0], ["Ga", "12d", 0.25, 0, 0.5], ["Ga", "12e", 0.2967, 0, 0]]}}, "values": {"formation_energy_eV_per_atom": -0.58, "energy_above_hull_meV_per_atom": 14, "cohesive_energy_eV_per_atom": 3.87, "band_gap_eV": 0.0, "states_at_fermi_level_per_eV_per_atom": 0.19, "unenhanced_sommerfeld_coefficient_mJ_per_K2_per_mol_of_atoms": 0.46, "density_g_per_cm3": 6.95, "volume_Å3_per_atom": 17.02, "magnetic_order": "none", "formation_energy_with_spin_orbit_eV_per_atom": -0.577, "band_gap_with_spin_orbit_eV": 0.0, "states_at_fermi_level_with_spin_orbit_per_eV_per_atom": 0.19, "dimensions_of_bonding": 3, "is_polar": false, "nearest_neighbours_Å": {"Pt–Ga": 2.48, "Ga–Ga": 2.68, "Sc–Ga": 2.95}, "neighbours": {"Sc": "12 Ga (6 at 2.95 and 6 at 2.97 Å) [cuboctahedron]", "Pt": "6 Ga at 2.48 Å [octahedron]", "Ga1": "8 Ga (4 at 2.68 and 4 at 2.95 Å) and 4 Sc at 2.95 Å [cuboctahedron]", "Ga2": "1 Pt at 2.48 Å, 4 Ga at 2.68 Å and 4 Sc at 2.97 Å"}, "shortest_distances_of_other_pairs_Å": {"Sc–Pt": 3.61}, "lowest_mixture_of_other_formulas": [{"formula": "ScGa3", "space_group": "Pm-3m", "share_of_atoms": 0.627, "formation_energy_eV_per_atom": -0.513, "structure_is_from": "the Materials Project"}, {"formula": "ScPt2Ga7", "space_group": "I4/mmm", "share_of_atoms": 0.196, "formation_energy_eV_per_atom": -0.607, "structure_is_by_analogy": true}, {"formula": "Sc3PtGa5", "space_group": "P-62m", "share_of_atoms": 0.176, "formation_energy_eV_per_atom": -0.868, "structure_is_by_analogy": true}], "energy_above_that_mixture_meV_per_atom": 14}, "notes_on_the_results": {"notes": ["The relaxed crystal is itself among the listed phases, one built by analogy with a form of Y₄PtGa₁₂.", "No moments survive from a start with parallel spins."]}, "run_times": {"relaxation_and_ground_state": ["The learned potential PET-MAD, first guess at the structure, which DFT may not use (17 atoms): 11 s on 4 vCPUs (AMD EPYC).", "r²SCAN single point, 4 runs (17 atoms): from 7 s (5×5×5 k-mesh, light settings) to 15 s (7×7×7 k-mesh) on 4 vCPUs (AMD EPYC), summing to 48 s.", "r²SCAN relaxation (17 atoms, 5×5×5 k-mesh, 5 steps): 9 s on 16 vCPUs (AMD EPYC).", "r²SCAN single point with band energies (17 atoms, 6×6×6 k-mesh, bands at 47 k-points): 9 s on 16 vCPUs (AMD EPYC).", "r²SCAN single point with density of states (17 atoms, 4×4×4 k-mesh, 8×8×8 k-mesh for the density of states): 17 s on 4 vCPUs (AMD EPYC).", "r²SCAN+SOC single point with density of states (17 atoms, 4×4×4 k-mesh, 8×8×8 k-mesh for the density of states): 14 s on 16 vCPUs (AMD EPYC).", "Together these used 14 vCPU-minutes."]}}